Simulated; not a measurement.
{"material": "amorphous SiO₂/largely crystalline HfO₂ with an oxide layer of 75% Ta and 25% Sc", "family": "dipole layers between amorphous silica and largely crystalline hafnia", "design": {"dopant": "Sc", "codopant": "Ta", "share": 75}, "added_cations_1e14_per_cm2": {"Sc": 1.81, "Ta": 5.44}, "method": "Learned potentials made this structure. NEP89 quenched the two films, and PET-MAD relaxed them, and then, with every mass set to 25 u, melted the middle of the stack at 5000 K, held it at 3200 K for 4.5 ps, cooled it to 1400 K in 9 ps and then to 100 K, and relaxed it. r²SCAN at 500 eV (PAW, Γ point, dipole correction) then relaxed it for up to 12 steps, towards 0.12 eV/Å. Atoms tagged 0 stayed where the potentials put them, and those tagged 2 moved as one body. The undoped stacks' and crystalline oxides' values were calculated beforehand in the DFT code, with the same PAW files. A threshold shift is the vacuum step of a blank, which is the same stack with a layer of HfO₂, less this stack's.", "check_against_measurements": "This method missed its check: for six elements, differences between mean shifts were 0.32 V off, where 0.25 was allowed and predicting no change gives 0.44. That supports a large change's direction, and not its size. The other quantities are unchecked. Measured with Sc alone, in other stacks: −0.05 V for a whole film of its oxide, with fixed charge taken out (Adachi et al., ECS Transactions 11(4), 157, 2007).", "limits": "There is no silicon channel, gate metal or fixed charge, and the layer was put at the interface by hand. The potentials have no explicit long-range electrostatics. PET-MAD's energies favour large dipoles more than r²SCAN's do, so it probably exaggerates differences between layers. The slab's free faces can set its gap. The melt's height is fixed by an assumed volume for each oxide, which the added thickness mostly repeats.", "note": "This is one small glass. Its step scatters from glass to glass by 0.6 to 1.2 V, depending on the layer, so only the mean of many is a prediction. A state's shares are as the DFT code divides it among the atoms, and another division would give other shares.", "zero_of_the_shifts": "The blank only adds HfO₂ to HfO₂, which should shift nothing, yet its vacuum step lies 0.26 ± 0.05 V from that of the stack with no layer, for an unknown cause. So the zero of these shifts is unsure by about that much, and those from the blank were mostly more negative than the measured ones. This layer's mean shift is negative from the blank and positive from the stack with no layer, so the calculation doesn't show which way it moves a threshold.", "threshold_shift_of_all_cells_V": {"mean": -0.075, "standard_error": 0.071, "cells": 124, "mean_from_the_stack_with_no_layer": 0.193}, "r2SCAN": {"vacuum_step_hafnia_less_silica_eV": -1.714, "slab_gap_eV": 3.827, "highest_filled_state_shares": {"O": 0.94, "Si": 0.0, "Hf": 0.06, "Ta": 0.0, "Sc": 0.0}, "lowest_empty_state_shares": {"O": 0.34, "Si": 0.0, "Hf": 0.05, "Ta": 0.58, "Sc": 0.02}, "threshold_shift_V": 1.167, "largest_force_left_eV_per_angstrom": 0.106, "dopants": {"Sc": {"effective_coordination_number": 4.84, "oxygen_bond_angstrom": 2.075, "share_of_its_oxygens_on_Si": 0.27, "share_of_its_oxygens_on_Hf": 0.73}, "Ta": {"effective_coordination_number": 4.95, "oxygen_bond_angstrom": 1.939, "share_of_its_oxygens_on_Si": 0.27, "share_of_its_oxygens_on_Hf": 0.54}}, "Si_O_Si_bridges": 43, "oxygens_on_one_Si": 10, "O_O_bonds": 0}, "structure_from_the_learned_potentials": {"cell_angstrom": [10.5, 10.5, 29.0], "elements": "O O Si Si O O O O O Si O O O Si Si Si O O Si O Si O O Si O Si O Si O O O O O O O Si Si O Si O Si Si Si O O O Si Si O Si O O O O Si O O Si O O O O O O Si O O O O O Si O Hf O O O O Hf Hf Hf O O O O O Hf O Hf O Hf O O O O Hf Hf O O Hf O O O Hf Hf Hf O O O O Hf O O Hf O O Hf Hf O O O O O O O O Hf O Hf O O O O Hf O O O Hf Hf O Hf O O Hf O Ta O O Ta Ta O O O O O O Ta O O O O Ta O O Sc O O Ta O O Sc", "tags": "01011100010100111110101100111011011000000010000101000001101110110101001122121222111121212111222212121112122211222112112212211112111212212221121211111111111111111111111111", "positions_angstrom": [[4.548, 9.423, 6.057], [9.806, 3.523, 9.111], [1.286, 8.733, 8.666], [0.458, 2.465, 9.517], [2.384, 3.757, 12.449], [3.661, 0.254, 9.872], [8.358, 1.677, 8.228], [8.595, 7.397, 7.521], [8.01, 4.345, 7.333], [4.717, 5.897, 9.961], [7.079, 8.586, 5.568], [5.746, 0.663, 13.437], [4.397, 6.359, 8.444], [4.321, 5.8, 6.948], [6.374, 4.19, 11.7], [5.145, 8.133, 12.026], [8.884, 8.564, 10.1], [6.688, 2.605, 11.738], [0.851, 3.722, 13.183], [0.946, 1.65, 8.21], [9.355, 7.332, 9.078], [2.76, 8.645, 7.979], [5.949, 1.35, 9.456], [0.492, 0.882, 12.087], [8.089, 6.135, 5.342], [7.242, 4.876, 5.988], [9.573, 3.914, 15.956], [4.36, 1.629, 9.489], [5.1, 7.252, 10.692], [6.336, 0.711, 5.086], [5.874, 4.777, 10.232], [3.327, 5.312, 10.562], [6.229, 2.314, 7.125], [0.331, 2.171, 13.113], [2.097, 0.565, 12.007], [0.662, 1.818, 6.599], [0.393, 9.435, 5.992], [3.767, 2.085, 8.059], [6.037, 2.273, 5.527], [2.039, 2.406, 6.023], [8.977, 3.139, 7.797], [6.831, 1.205, 8.126], [2.816, 10.001, 11.007], [0.237, 0.528, 5.693], [6.647, 10.227, 7.505], [4.456, 2.57, 5.387], [3.451, 2.866, 6.642], [9.15, 5.706, 11.67], [1.895, 8.942, 5.55], [2.883, 3.815, 10.881], [9.952, 2.892, 6.514], [6.951, 3.549, 5.016], [3.434, 4.455, 6.924], [9.718, 8.455, 5.398], [8.378, 7.651, 5.934], [4.041, 2.729, 10.634], [1.632, 3.428, 9.998], [3.227, 8.516, 6.405], [6.678, 8.607, 12.139], [7.778, 4.928, 12.018], [3.87, 9.15, 11.897], [3.613, 6.975, 6.077], [10.49, 1.443, 10.649], [1.465, 4.049, 14.668], [6.135, 9.835, 6.007], [9.14, 6.001, 10.038], [0.512, 7.299, 8.843], [10.372, 4.75, 12.362], [0.296, 9.447, 7.605], [5.799, 5.492, 6.382], [7.085, 1.422, 12.758], [1.618, 9.261, 10.172], [1.374, 0.243, 22.454], [5.208, 8.998, 21.975], [3.738, 7.057, 19.785], [0.005, 0.247, 23.927], [1.031, 7.225, 20.278], [9.21, 1.993, 23.555], [1.373, 7.244, 22.453], [9.21, 8.992, 23.557], [6.108, 8.982, 18.559], [0.79, 8.802, 18.013], [8.359, 8.975, 17.659], [9.081, 0.176, 19.607], [5.254, 7.246, 23.933], [4.559, 9.064, 19.838], [8.065, 0.243, 23.983], [4.905, 3.657, 16.824], [2.485, 1.993, 22.171], [8.373, 2.185, 15.934], [9.527, 7.139, 16.069], [6.28, 3.738, 20.402], [0.006, 7.246, 23.928], [8.065, 3.744, 23.982], [3.958, 8.992, 23.558], [6.622, 7.244, 22.459], [6.367, 0.45, 20.2], [10.458, 5.499, 21.97], [1.052, 3.956, 16.823], [7.733, 1.994, 22.171], [7.229, 6.154, 14.456], [0.976, 0.315, 20.324], [8.337, 5.596, 16.061], [1.373, 3.744, 22.454], [4.682, 1.994, 20.024], [8.065, 7.243, 23.984], [5.254, 0.245, 23.932], [7.734, 5.494, 22.17], [0.77, 9.364, 15.4], [7.338, 3.776, 18.697], [7.736, 8.993, 22.171], [5.254, 3.745, 23.934], [3.957, 5.493, 23.56], [0.808, 5.502, 18.134], [0.916, 3.787, 20.366], [3.958, 1.992, 23.56], [10.193, 5.402, 19.861], [2.986, 3.894, 17.044], [10.459, 8.998, 21.971], [5.207, 5.498, 21.976], [5.549, 2.318, 18.235], [0.005, 3.745, 23.926], [2.813, 3.744, 23.982], [3.455, 10.484, 15.82], [5.589, 5.028, 18.256], [7.411, 0.216, 18.451], [6.417, 7.014, 20.186], [6.623, 0.242, 22.46], [8.246, 2.077, 18.113], [0.577, 2.436, 17.947], [9.035, 7.477, 19.722], [2.813, 0.243, 23.982], [4.732, 5.319, 20.008], [10.458, 1.998, 21.969], [2.487, 8.994, 22.167], [8.352, 5.572, 18.245], [9.21, 5.493, 23.556], [6.622, 3.744, 22.459], [5.207, 1.999, 21.976], [10.349, 2.048, 19.755], [3.227, 9.047, 18.31], [2.812, 7.243, 23.981], [10.399, 9.136, 19.803], [2.485, 5.494, 22.169], [7.443, 7.438, 18.597], [9.205, 7.159, 12.376], [3.65, 3.703, 20.019], [2.257, 9.193, 16.615], [5.677, 6.93, 15.039], [6.746, 6.9, 16.805], [7.058, 3.818, 16.495], [9.275, 0.458, 16.266], [4.832, 7.252, 13.371], [7.911, 0.336, 11.938], [5.175, 4.409, 12.772], [9.442, 9.083, 15.786], [8.564, 9.077, 14.197], [4.669, 5.347, 15.431], [10.261, 9.987, 12.377], [2.635, 7.445, 16.4], [8.599, 8.998, 12.034], [6.613, 0.763, 16.406], [5.561, 8.92, 15.295], [3.833, 3.969, 14.06], [7.848, 2.037, 14.06], [3.722, 0.317, 20.111], [5.252, 0.29, 15.21], [8.991, 3.732, 19.922], [4.626, 2.456, 15.179], [2.128, 7.14, 18.552]]}, "structure_after_r2SCAN": {"cell_angstrom": [10.5, 10.5, 29.0], "elements": "O O Si Si O O O O O Si O O O Si Si Si O O Si O Si O O Si O Si O Si O O O O O O O Si Si O Si O Si Si Si O O O Si Si O Si O O O O Si O O Si O O O O O O Si O O O O O Si O Hf O O O O Hf Hf Hf O O O O O Hf O Hf O Hf O O O O Hf Hf O O Hf O O O Hf Hf Hf O O O O Hf O O Hf O O Hf Hf O O O O O O O O Hf O Hf O O O O Hf O O O Hf Hf O Hf O O Hf O Ta O O Ta Ta O O O O O O Ta O O O O Ta O O Sc O O Ta O O Sc", "tags": "01011100010100111110101100111011011000000010000101000001101110110101001122121222111121212111222212121112122211222112112212211112111212212221121211111111111111111111111111", "positions_angstrom": [[4.548, 9.423, 6.057], [9.809, 3.567, 9.091], [1.286, 8.733, 8.666], [0.509, 2.56, 9.469], [2.31, 3.786, 12.32], [3.572, 0.354, 9.877], [8.358, 1.677, 8.228], [8.595, 7.397, 7.521], [8.01, 4.345, 7.333], [4.739, 6.008, 9.956], [7.079, 8.586, 5.568], [5.667, 0.894, 13.215], [4.397, 6.359, 8.444], [4.321, 5.8, 6.948], [6.408, 4.322, 11.64], [5.114, 8.258, 11.928], [8.881, 8.63, 10.05], [6.754, 2.755, 11.541], [0.8, 3.824, 13.089], [0.946, 1.65, 8.21], [9.348, 7.373, 9.053], [2.76, 8.645, 7.979], [5.934, 1.328, 9.452], [0.476, 0.985, 12.101], [8.089, 6.135, 5.342], [7.242, 4.876, 5.988], [9.435, 4.235, 15.722], [4.36, 1.671, 9.486], [5.087, 7.427, 10.567], [6.336, 0.711, 5.086], [5.932, 4.937, 10.192], [3.377, 5.416, 10.618], [6.229, 2.314, 7.125], [0.292, 2.268, 13.132], [2.063, 0.612, 12.052], [0.662, 1.818, 6.599], [0.393, 9.435, 5.992], [3.767, 2.085, 8.059], [6.037, 2.273, 5.527], [2.039, 2.406, 6.023], [8.977, 3.139, 7.797], [6.831, 1.205, 8.126], [2.756, 10.078, 11.004], [0.237, 0.528, 5.693], [6.647, 10.227, 7.505], [4.456, 2.57, 5.387], [3.451, 2.866, 6.642], [9.133, 5.828, 11.644], [1.895, 8.942, 5.55], [2.893, 3.905, 10.784], [9.952, 2.892, 6.514], [6.951, 3.549, 5.016], [3.434, 4.455, 6.924], [9.718, 8.455, 5.398], [8.378, 7.651, 5.934], [4.068, 2.827, 10.587], [1.704, 3.572, 9.798], [3.227, 8.516, 6.405], [6.642, 8.723, 12.087], [7.77, 5.075, 12.06], [3.85, 9.274, 11.874], [3.613, 6.975, 6.077], [10.577, 1.608, 10.665], [1.406, 4.257, 14.535], [6.135, 9.835, 6.007], [9.098, 6.063, 10.018], [0.512, 7.299, 8.843], [10.351, 4.846, 12.258], [0.296, 9.447, 7.605], [5.799, 5.492, 6.382], [7.064, 1.572, 12.586], [1.589, 9.296, 10.169], [1.01, 0.606, 22.207], [4.844, 9.361, 21.728], [3.409, 7.348, 19.486], [-0.359, 0.61, 23.68], [0.709, 7.599, 20.011], [8.847, 2.356, 23.307], [1.009, 7.607, 22.206], [8.847, 9.355, 23.31], [5.799, 9.359, 18.339], [0.46, 9.16, 17.689], [8.071, 9.343, 17.484], [8.739, 0.495, 19.435], [4.89, 7.61, 23.686], [4.24, 9.336, 19.605], [7.701, 0.606, 23.735], [4.73, 3.896, 16.627], [2.122, 2.356, 21.923], [8.26, 2.487, 15.762], [9.336, 7.444, 15.999], [5.955, 4.087, 20.175], [-0.358, 7.609, 23.68], [7.701, 4.107, 23.734], [3.594, 9.355, 23.311], [6.258, 7.607, 22.212], [6.068, 0.824, 20.021], [10.094, 5.862, 21.722], [0.897, 4.228, 16.648], [7.37, 2.357, 21.924], [7.074, 6.437, 14.348], [0.646, 0.66, 20.069], [8.185, 5.887, 15.926], [1.009, 4.107, 22.206], [4.377, 2.293, 19.78], [7.701, 7.606, 23.736], [4.89, 0.608, 23.684], [7.37, 5.858, 21.923], [0.604, 9.656, 15.126], [7.098, 4.096, 18.522], [7.372, 9.356, 21.924], [4.89, 4.108, 23.686], [3.594, 5.856, 23.312], [0.58, 5.8, 17.898], [0.597, 4.139, 20.117], [3.594, 2.355, 23.313], [9.9, 5.733, 19.618], [2.82, 4.046, 16.897], [10.095, 9.361, 21.723], [4.844, 5.861, 21.728], [5.41, 2.544, 18.04], [-0.359, 4.108, 23.678], [2.449, 4.107, 23.734], [3.318, 10.766, 15.597], [5.345, 5.295, 18.034], [7.081, 0.598, 18.274], [6.049, 7.415, 19.953], [6.259, 0.606, 22.212], [8.096, 2.408, 17.966], [0.321, 2.739, 17.739], [8.715, 7.832, 19.538], [2.449, 0.606, 23.734], [4.413, 5.613, 19.747], [10.094, 2.361, 21.721], [2.123, 9.357, 21.92], [8.127, 5.895, 18.1], [8.846, 5.856, 23.308], [6.258, 4.107, 22.212], [4.843, 2.362, 21.728], [9.979, 2.371, 19.508], [2.873, 9.399, 18.114], [2.448, 7.606, 23.733], [10.092, 9.489, 19.539], [2.122, 5.857, 21.922], [7.158, 7.817, 18.406], [9.204, 7.283, 12.352], [3.344, 4.006, 19.748], [2.072, 9.516, 16.349], [5.492, 7.171, 14.91], [6.514, 7.18, 16.668], [6.914, 4.097, 16.331], [9.16, 0.776, 16.105], [4.718, 7.309, 13.194], [7.877, 0.452, 11.805], [5.194, 4.496, 12.69], [9.317, 9.385, 15.694], [8.446, 9.305, 14.106], [4.495, 5.558, 15.282], [10.205, 10.102, 12.32], [2.46, 7.764, 16.167], [8.561, 9.11, 11.962], [6.47, 1.033, 16.183], [5.374, 9.163, 15.053], [3.742, 4.194, 13.873], [7.789, 2.219, 13.893], [3.441, 0.612, 19.88], [5.123, 0.559, 14.978], [8.68, 4.077, 19.785], [4.502, 2.678, 14.983], [1.798, 7.481, 18.282]]}, "run_times": ["melt and quench of 2 cells with the learned potential PET-MAD, 64 runs (170 atoms): 2,195 to 5,505 s each on 4 vCPUs (AMD EPYC, Intel Xeon).", "r²SCAN relaxation, 126 runs (170 atoms): 146 to 971 s each on 16 vCPUs (AMD EPYC, Intel Xeon).", "HSE06 single point, 4 runs (170 atoms): 446 to 531 s each on 16 vCPUs (AMD EPYC)."]}